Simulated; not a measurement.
{"formula": "CuC4ONH7Cl", "space_group": "C2/m", "property": "relaxed structure and formation energy", "method": {"name": "r²SCAN+rVV10", "program": "dft", "known_error": "On molecular and organic crystals with hydrogen in our tests, none with a Hubbard U, it put 14 formation energies 0.1 eV per atom below their measured enthalpies, and made volumes 5% too small, on average. Its competing phases and elements may have used one too. Put on one zero, their energies agreed within 0.13 meV per atom in nine of ten, but about one magnetic run in fifty ended in another state."}, "notes": ["The hull is built from a list of measured and predicted phases of these elements, in the same method. Most of those were relaxed by a learned potential and then loosely by DFT, which in a few left the potential's cell as it was.", "In our tests the cohesive energies of 22 transition metals missed by 0.4 eV per atom on average, and a compound carries its elements' errors in proportion.", "The formation energy leaves out zero-point energy, which matters with so much hydrogen.", "An organic compound can lie far above the hull and still keep, since its bonds change only over high barriers.", "A label such as H1 counts that element's sites, in the structure's order.", "The formation energy is relative to N₂ molecules, H₂ molecules, fcc Cu, graphite, O₂ molecules and Cl₂ molecules.", "Our list of phases has no other structure of this formula, so none was compared.", "r²SCAN binds monovalent Cu in halides too weakly against divalent Cu and the metal, by 0.3 to 0.5 eV for each Cu atom in our tests against measurement. So it makes the real CuCl, CuBr and CuI unstable, and halides with less Cu too stable.", "r²SCAN+rVV10 puts Cu's and Ag's filled d levels too high, so such a compound's gap is typically 0.6 to 1.1 eV too narrow, and can close."], "structure": {"cell": {"a": 11.494, "b": 8.53, "c": 8.085, "beta": 130.55}, "sites": [["N", "4i", 0.0831, 0, 0.7338], ["H", "4i", 0.3261, 0, 0.9474], ["H", "8j", 0.0718, 0.2435, 0.6993], ["H", "8j", 0.1738, 0.1485, 0.6328], ["H", "8j", 0.2432, 0.104, 0.0403], ["Cu", "4i", 0.0883, 0, 0.2454], ["C", "4i", 0.2342, 0, 0.9545], ["C", "4i", 0.2898, 0, 0.4607], ["C", "8j", 0.0719, 0.1414, 0.6182], ["O", "4i", 0.4201, 0, 0.5943], ["Cl", "4g", 0, 0.2106, 0]], "relaxed_in": "r²SCAN+rVV10", "before_relaxation": {"source": "a measured one from the Crystallography Open Database", "space_group": "C2/m", "cell": {"a": 11.809, "b": 8.78, "c": 8.207, "beta": 131.62}, "sites": [["N", "4i", 0.0832, 0, 0.7343], ["H", "4i", 0.307, 0, 0.95], ["H", "8j", 0.077, 0.226, 0.699], ["H", "8j", 0.161, 0.144, 0.631], ["H", "8j", 0.246, 0.087, 0.032], ["Cu", "4i", 0.0832, 0, 0.2424], ["C", "4i", 0.2338, 0, 0.9574], ["C", "4i", 0.2891, 0, 0.4621], ["C", "8j", 0.0721, 0.1373, 0.6193], ["O", "4i", 0.4166, 0, 0.5879], ["Cl", "4g", 0, 0.2078, 0]]}}, "values": {"formation_energy_eV_per_atom": -0.296, "energy_above_hull_meV_per_atom": 221, "cohesive_energy_eV_per_atom": 4.31, "band_gap_eV": 2.91, "gap_is_direct": false, "least_direct_gap_eV": 2.94, "density_g_per_cm3": 2.03, "volume_Å3_per_atom": 10.04, "magnetic_order": "none", "dimensions_of_bonding": 1, "is_polar": false, "nearest_neighbours_Å": {"H–C": 1.09, "C–O": 1.14, "N–C": 1.47, "Cu–C": 1.78, "Cu–Cl": 2.36}, "neighbours": {"N": "3 C (1 at 1.47 and 2 at 1.48 Å) and 1 Cu at 2.08 Å", "H1, H2, H3 and H4": "1 C at 1.09 to 1.10 Å", "Cu": "1 C at 1.78 Å, 1 N at 2.08 Å (C–Cu–N 128°) and 2 Cl at 2.36 Å [CuCNCl₂ tetrahedron, uneven bonds, angles 99 to 128°]", "C1": "3 H at 1.09 Å and 1 N at 1.47 Å", "C2": "1 O at 1.14 Å and 1 Cu at 1.78 Å (O–C–Cu 178°)", "C3": "2 H at 1.09 and 1.10 Å (108° apart), 1 N at 1.48 Å and 1 C at 1.51 Å (N–C–C 112°)", "O": "1 C at 1.14 Å", "Cl": "2 Cu at 2.36 Å (81° apart)"}, "shortest_distances_of_other_pairs_Å": {"Cu–Cu": 3.06}, "lowest_mixture_of_other_formulas": [{"formula": "NH4Cl", "space_group": "P-43m", "share_of_atoms": 0.4, "formation_energy_eV_per_atom": -0.706, "structure_is_from": "the Materials Project"}, {"formula": "C", "share_of_atoms": 0.25}, {"formula": "H2O", "space_group": "R-3", "share_of_atoms": 0.2, "formation_energy_eV_per_atom": -1.067, "structure_is_from": "the Materials Project"}, {"formula": "CH4", "space_group": "I-43m", "share_of_atoms": 0.083, "formation_energy_eV_per_atom": -0.258, "structure_is_from": "the Materials Project"}, {"formula": "Cu", "share_of_atoms": 0.067}], "energy_above_that_mixture_meV_per_atom": 221}, "measured": ["Measured at 100 K: a = 11.809 Å, b = 8.780 Å, c = 8.207 Å and β = 131.62° (Wiles and Pike, Organometallics, 2006; COD 4075236). The relaxed volume is 5.3% smaller. In the measured cell, the relaxed fractional coordinates put every atom but H within 0.05 Å of its measured place, and every H within 0.24 Å. A measured place of H is often rough, above all where it was found with X-rays, which hardly see H and put it too near the atom that it is bonded to.", "Measured: volume 10.60 Å³/atom (100 K, diffraction)."], "notes_on_the_results": {"notes": ["DFT reaches this structure both by itself and after a learned potential has taken the relaxation's first steps. No distortion of lower symmetry was looked for, except any that an order of spins or orbitals brings, so the crystal may be unstable against one.", "Its volume ends 5% smaller than in the measured structure from which it began. The calculation leaves out thermal and zero-point expansion.", "Through its 1 N and 2 Cl, Cu shares an edge with 1 Cu. That count leaves out C and O.", "The strongest bonds, judged by their lengths, form chains, and the shortest contact between those is H–H at 2.20 Å. Between atoms other than H it is O–O at 3.06 Å.", "No moments survive from a start with parallel spins.", "The band gap is indirect, from a point near k = (0, 0.33, 0) to the zone-boundary point k = (1, 0, 0). The least direct gap lies at the zone-boundary point k = (1, 0, 0). Here k is in the reciprocal axes of the conventional cell."]}, "run_times": {"relaxation_and_ground_state": ["The learned potential PET-MAD, first guess at the structure, which DFT may not use (30 atoms): 14 s on 4 vCPUs (Intel Xeon).", "r²SCAN+rVV10 single point, 2 runs (30 atoms, spin-polarised): 8 s (32 k-points) and 8 s (3×3×3 k-mesh) on 16 vCPUs (AMD EPYC).", "r²SCAN+rVV10 relaxation, 5 runs (30 atoms): from 8 s (32 k-points, 2 steps) to 21 s (32 k-points, 13 steps) on 16 vCPUs (AMD EPYC), summing to 68 s.", "r²SCAN+rVV10 single point with band energies, 2 runs (30 atoms, 32 k-points): 8 s (bands at 19 k-points) and 11 s (bands at 76 k-points) on 16 vCPUs (AMD EPYC).", "Together these used 28 vCPU-minutes."]}}